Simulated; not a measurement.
{"property": "adsorption energy", "adsorbate": "HBr", "adsorbate_name": "hydrogen bromide", "adsorbate_formula": "HBr", "surface": "Ru(0001), with a quarter layer of O in hcp hollows (2×2)", "series": ["Adsorption of the hydrides of Ge, As, Se and Br on Ru(0001), with a quarter layer of O in hcp hollows (2×2), changing the element", "Adsorption of the hydrogen halides on Ru(0001), with a quarter layer of O in hcp hollows (2×2), changing the halogen", "Adsorption of HBr on metals with adsorbed O, changing the metal, with its usual cover of O", "Adsorption of HBr on the metals, nitrides and oxides that meet in selective deposition, changing the surface", "Adsorption of HBr on Ru(0001), changing how the surface is ended"], "definition": "The energy of the slab with one adsorbate, less those of the relaxed clean slab and the free adsorbate, so that a negative one means binding. It has no zero-point, thermal or spin–orbit term.", "method": "Plane-wave PAW DFT, with a dipole correction and Gaussian smearing of 0.2 eV, extrapolated to none. r²SCAN+rVV10 relaxed the slabs at a cutoff of 570 eV with a shifted 2×2 mesh, and their energies are single points with a shifted 3×3 mesh. rev-vdW-DF2, vdW-DF2 and RPBE each relaxed the lowest structure and its references again, with no search of its own (so a looser form may be lower in it) and with the slab scaled to its own lattice, at 510 eV (570 for vdW-DF2). The free adsorbate is in a box, at Γ with 0.01 eV of smearing. The DFT code's cutoffs are the middle of a smooth edge, and its single points have its search for lower electronic states. The slab's runs have no spin.", "slab": "The slab was cut from the bulk crystal, with 4 atomic layers. The lowest 2 are held at the bulk's places. Its cell has 64 Ru and 4 O, and one adsorbate on one side, which is 0.99 per nm².", "search": "The learned potential PET-MAD with D3 and another learned potential proposed poses from 208 starts and 24 further moves. DFT took a few steps in 13 trials, and went on to relax 7. The search was for the whole molecule, and didn't look for its reactions, whose products may lie much lower. Starts were put in contact, so a barrier may lie between the gas and a structure here.", "known_errors": "This sort of face wasn't checked against measurements. On others r²SCAN+rVV10 mostly bound small adsorbates too strongly, with mean errors of 23% for atoms, radicals and CO on bare metals, 31% for other molecules there and 41% on bare conducting compounds. Against the RPA on its own structures, on Cu, Ru, Mo and TiN, r²SCAN+rVV10 bound molecules more strongly by 0.42 eV on average (44%, in 38 cases), and atoms and radicals by 0.45 eV (12%, in 17). rev-vdW-DF2 did so by 21% and 13%. In 70 random cases, two searches that were at least as thorough as this one differed by over 0.05 eV in five (by up to 1.2 eV, or about 50%), and in a sixth only one of them found a minimum with the molecule whole. So a lower structure is missed in a few per cent or more. In 25 cases, 1.3 to 2 times the area moved the energy by 0.02 eV on average (1%), and 0.19 at most. On ten metallic faces two more held layers moved CO's and O's energies by 0.06 eV on average (2%), and by 0.13 at most.", "why_null": {"rev-vdW-DF2": "It didn't keep this form in that functional. It is split into Br (bonded to the surface's Ru) and H (bonded to the surface's O). Within the adsorbate 1 Br–H bond opened."}, "lower_product_from_another_start": {"about": "So in r²SCAN+rVV10 the whole adsorbate is at best metastable. The barrier to this wasn't calculated and may be high, and other products may lie lower.", "binding": "It is split into Br (bonded to the surface's Ru) and H (bonded to the surface's Ru). Within the adsorbate 1 Br–H bond opened.", "energy_from_the_same_zero_eV": {"r²SCAN+rVV10": -2.06, "rev-vdW-DF2": -1.83, "vdW-DF2": -1.23, "RPBE": -1.16}}, "in_r²SCAN+rVV10": {"geometry": {"about": "A bond here is a distance within 0.4 Å of the sum of two covalent radii, or 0.3 Å with H.", "binding": "Its Br is bonded to 1 Ru of the surface. It donates 1 hydrogen bond.", "bonds_to_the_surface": {"adsorbate Br to surface Ru": {"ang": [2.65], "bond_index_ICOBI": [0.26]}}, "hydrogen_bonds_ang": [{"adsorbate Br–H···O": 1.98}], "height_of_its_lowest_Br_over_the_outermost_O_ang": 1.45, "its_most_changed_bonds_free_and_adsorbed_ang": {"Br–H": [[1.418, 1.454]]}, "largest_move_in_the_slab_but_for_H_ang": {"O": 0.05}, "shortest_distance_to_its_periodic_images_ang": 9.56}, "parts_of_the_energy_eV": {"straining_the_slab": 0.04, "straining_the_adsorbate": 0.02, "joining_the_two_in_those_shapes": -0.9}, "rVV10's_term_within_the_whole_eV": -0.26, "bader_charges_e": {"net_on_the_adsorbate's_atoms": 0.11, "at_its_closest_bonds_before_and_after": {"adsorbate Br": [-0.13, -0.12], "surface Ru": [-0.01, 0.04]}}, "dipole_of_the_free_adsorbate_debye": 0.83, "work_function_clean_and_covered_eV": [5.29, 4.85], "d_band_centre_of_the_clean_site_from_the_fermi_level_eV": {"Ru": -1.64}, "vibrations": {"about": "Harmonic and unscaled. The slab is fixed but for atoms bonded to the adsorbate (unless 6.5 or more times as heavy as their partner), so some modes are partly the slab's. The zero-point change is with all of it fixed. The adsorbed list has only modes with over 12% of their kinetic energy on the adsorbate. Modes against the surface are rough, and those under 100 cm⁻¹ aren't listed.", "free_per_cm": [2640], "adsorbed_per_cm": [2251, 481, 380, 102], "change_of_zero_point_energy_on_adsorption_eV": 0.04}, "structure": {"about": "In Å, from the slab's nearest atom, with z along the outward normal.", "cell_ang": [[10.788, 0.0, 0.0], [-5.394, 9.343, 0.0], [0.0, 0.0, 24.0]], "adsorbate": ["Br -0.01 -2.89 1.41", "H -0.01 -1.44 1.35"], "nearest_atoms_of_the_slab": ["O 0.00 0.00 0.00", "Ru -0.01 -3.07 -1.23", "Ru -1.44 -0.78 -1.19", "Ru 1.43 -0.78 -1.19", "O -2.70 -4.64 -0.05", "O 2.70 -4.64 -0.05", "Ru -2.72 -2.99 -1.18", "Ru 2.70 -2.99 -1.18", "Ru -1.28 -5.47 -1.17", "Ru 1.27 -5.47 -1.18"]}}, "as_the_other_functionals_relaxed_it": {"vdW-DF2": {"lattice_longer_by_percent": 3.6, "binding": "Its Br is bonded to 1 Ru of the surface.", "bond_from_its_Br_to_Ru_ang": 2.91}, "RPBE": {"lattice_longer_by_percent": 1.4, "binding": "Its Br is bonded to 1 Ru of the surface.", "bond_from_its_Br_to_Ru_ang": 2.79}}, "orbital_levels_from_the_vacuum_eV": {"about": "An empty level within 1.2 eV of the vacuum is left out.", "r²SCAN+rVV10": {"free_adsorbate": {"highest_filled": -7.74}}}, "runs_below": "They are those on the slab with its adsorbate, and any that ran out of memory. The references' had like inputs, and are left out with their warnings. The first steps were stopped after six on purpose, which the DFT code can call a failure.", "run_times": ["relaxations with a learned potential, and not DFT (70 atoms): 16 s on one shared H100.", "search for poses with the learned potential PET-MAD-S 1.6.0 and D3 (70 atoms): 301 s on 16 vCPUs (Intel Xeon).", "r²SCAN+rVV10 first steps from several poses in the DFT code, 4 runs (70 atoms): 231 to 438 s each on 8 vCPUs (AMD EPYC).", "r²SCAN+rVV10 relaxation, 4 runs (70 atoms): 152 to 654 s each on 8 vCPUs (AMD EPYC, Intel Xeon).", "r²SCAN+rVV10 forces at displaced structures, for vibrations, in the DFT code (70 atoms): 1,095 s on 8 vCPUs (AMD EPYC).", "r²SCAN+rVV10 single point, 2 runs (70 atoms): 230 to 510 s each on 8 vCPUs (AMD EPYC).", "rev-vdW-DF2 relaxation, 2 runs (70 atoms): 55 to 537 s each on 8 vCPUs (AMD EPYC, Intel Xeon).", "rev-vdW-DF2 single point, 2 runs (70 atoms): 57 to 61 s each on 8 vCPUs (AMD EPYC).", "vdW-DF2 relaxation, 2 runs (70 atoms): 92 to 94 s each on 8 vCPUs (AMD EPYC).", "vdW-DF2 single point, 2 runs (70 atoms): 61 to 91 s each on 8 vCPUs (AMD EPYC).", "RPBE relaxation, 2 runs (70 atoms): 71 to 99 s each on 8 vCPUs (AMD EPYC).", "RPBE single point, 2 runs (70 atoms): 56 to 88 s each on 8 vCPUs (AMD EPYC, Intel Xeon)."]}